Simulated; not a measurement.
{"formula": "TlMgCl3", "space_group": "Pnma", "property": "orbital make-up of the electronic states", "method": {"name": "r²SCAN+rVV10, with Löwdin's projections of the states", "program": "our DFT code", "known_error": "In our tests on 61 crystals, our DFT code and VASP agreed within 0.05 eV on a centre and 1 point on a share nine times in ten, but another choice of orbitals often changes a share by 10 to 60% of itself, and typically moves a centre by 0.1 eV, or by 0.3 for an early metal's d and 0.7 for a metal's p."}, "notes": ["Our DFT code projects the states on free atoms' orbitals, made orthogonal by Löwdin's method, and our own script averages over energy, so counts and shares are approximate.", "A shell's centre is the mean energy of the middle 80% of its filled states, over all its element's atoms, and its marks are the means around their 10% and 90% points. Its count includes its share of the bonds, so a formally empty shell has one too.", "Energies are from the valence-band top, and states are counted down to −17 eV. A shell may have gaps between its marks, so its centre is a mean and needn't be a level. Weight in a distant band can pull a mark far out, and the centre too.", "The shares of the highest filled and the lowest empty state are means over any states that are degenerate with them. Those within 0.3 eV can differ, since a flatter band nearby can outweigh that state.", "The rest of the states lies in shells that aren't named, such as most elements' outer s, or in no orbital, as between the atoms. Most metals' empty p shells aren't projected on, so their neighbours' counts and shares take in part of that weight.", "These states are calculated without spin–orbit coupling, which would split Tl 6p.", "The remaining notes are on the crystal's structure and ground state.", "Without spin–orbit coupling, the gap in r²SCAN+rVV10 of a halide of Tl or Pb is typically about 10% too narrow.", "With spin–orbit coupling a gap in r²SCAN+rVV10 is usually too narrow, so it needn't be nearer the real one than the gap without."], "structure": {"cell": {"a": 8.865, "b": 3.743, "c": 14.609}, "sites": [["Tl", "4c", 0.0593, 0.25, 0.1752], ["Mg", "4c", 0.339, 0.25, 0.9451], ["Cl", "4c", 0.2256, 0.25, 0.7945], ["Cl", "4c", 0.323, 0.25, 0.5013], ["Cl", "4c", 0.4765, 0.25, 0.0982]], "relaxed_in": "r²SCAN+rVV10", "starting_structure": "a calculated one from the Open Quantum Materials Database"}, "values": {"filled_shells": {"Tl 6s": {"electrons_per_atom": 1.9, "centre_eV": -3.08, "lower_mark_eV": -5.0, "upper_mark_eV": -0.5}, "Tl 6p": {"electrons_per_atom": 0.8, "centre_eV": null, "lower_mark_eV": null, "upper_mark_eV": -1.6}, "Cl 3p": {"electrons_per_atom": 5.6, "centre_eV": -2.36, "lower_mark_eV": -4.1, "upper_mark_eV": -1.1}}, "shares_within_0.3_eV_of_the_valence_band_top_percent": {"Cl 3p": 65, "Tl 6s": 32, "Tl 6p": 1, "the rest": 1}, "shares_within_0.3_eV_of_the_conduction_band_bottom_percent": {"Tl 6p": 80, "Cl 3p": 8, "Tl 6s": 1, "the rest": 11}, "shares_of_the_highest_filled_state_percent": {"Cl 3p": 67, "Tl 6s": 30, "Tl 6p": 1, "the rest": 1}, "shares_of_the_lowest_empty_state_percent": {"Tl 6p": 81, "Cl 3p": 8, "the rest": 11}}, "ground_state": {"method": "r²SCAN+rVV10", "program": "our DFT code", "energy_above_hull_meV_per_atom": 0, "magnetic_order": "none"}, "notes_on_the_results": {"notes": ["Part of Tl 6p lies far down, among the s bands, which pull its lower mark down to −14.6 eV, and can pull its centre too, which comes out at −5.36 eV, so neither is given as a value."]}, "run_times": {"this_property": ["Our DFT code, r²SCAN+rVV10 single point with density of states (20 atoms, 63 k-points, 420-point k-mesh for the density of states): 46 s on 16 vCPUs (Intel Xeon)."]}}